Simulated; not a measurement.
{"formula": "LiAlSiO4·H2O", "space_group": "Pna2_1", "property": "band gap", "method": {"name": "HSE06, without phonons or spin–orbit coupling, but for the values that name the coupling", "program": "dft"}, "notes": ["Coordinates of k are in the reciprocal axes of the conventional cell."], "structure": {"cell": {"a": 10.465, "b": 8.122, "c": 4.962}, "sites": [["Li", "4a", 0.1907, 0.1857, 0], ["Al", "4a", 0.1549, 0.5852, 0.0061], ["H", "4a", -0.019, 0.0471, 0.123], ["H", "4a", 0.0255, 0.8307, 0.3732], ["Si", "4a", 0.1441, 0.3751, 0.5072], ["O", "4a", 0.0042, 0.6662, 0.069], ["O", "4a", 0.0233, 0.0816, 0.9578], ["O", "4a", 0.1724, 0.3989, 0.1866], ["O", "4a", 0.184, 0.5447, 0.6639], ["O", "4a", 0.2305, 0.2245, 0.6222]], "relaxed_in": "r²SCAN", "starting_structure": "a measured one from the Crystallography Open Database"}, "values": {"band_gap_eV": 6.69, "gap_type": "indirect", "valence_top_at": "zone-boundary point k = (0, 0.5, 0.5)", "conduction_bottom_at": "Γ", "least_direct_gap_eV": 6.76, "least_direct_gap_at": "Γ", "band_gap_with_spin_orbit_eV": 6.69}, "ground_state": {"method": "r²SCAN", "program": "dft", "energy_above_hull_meV_per_atom": 5, "band_gap_eV": 5.54, "magnetic_order": "none"}, "notes_on_the_results": {"notes": ["Spin–orbit coupling doesn't change the gap in r²SCAN on this structure, and so is taken not to change HSE06's."], "on_the_method": {"known_error": "In our tests on 19 crystals other than halides to which it gave over 6 eV, HSE06 missed the measured gap, mostly an edge of absorption, by 0.65 eV on average, and was usually too narrow."}}, "run_times": {"this_property": ["HSE06 single point with band energies (40 atoms, 18 k-points, bands at 6 k-points): 25 s on 16 vCPUs (AMD EPYC).", "r²SCAN+SOC single point with band energies (40 atoms, 24 k-points, with a search for the band edges over many further k-points): 1.9 min on 16 vCPUs (AMD EPYC).", "Together these used 38 vCPU-minutes.", "Of these, the runs added for a study of the band edges with spin–orbit coupling (methods run: r²SCAN+SOC) used 31 vCPU-minutes.", "A calculation may also rest on runs that weren't added for it."]}}